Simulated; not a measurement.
{"formula": "YVO4", "space_group": "I4_1/a", "property": "surface energy and band edges", "of": {"face": "(0 0 1)", "termination": "2 O, with YV at 0.90 Å beneath it as cut"}, "method": {"name": "r²SCAN on a slab, with HSE06 for the band edges that are marked so", "program": "dft", "known_error": "In our tests on ten faces, ionisation energies were on average 0.4 eV off in HSE06 and 0.8 in r²SCAN, and up to 1.1 and 1.7 too low (MgO), and seven faces' affinities 0.3 and 0.4 eV off on average, and up to 0.9 and 1.2; the surface energy is untested."}, "notes": ["The cut breaks 15.8 Y–O (2.38 Å) bonds per nm², for the two new faces together.", "The slab is bare and stoichiometric. A learned potential (PET-OMat) chose its cut and starting positions, from which r²SCAN relaxed it, with its middle held. A reconstruction may have been missed.", "The remaining notes are on the crystal's structure and ground state.", "A real form can lie above another if it is made at high pressure or temperature. DFT can also misrank two forms, as r²SCAN puts rutile above anatase, and hcp Co above bcc.", "In our tests on thirteen oxides of pentavalent V, the gap in r²SCAN was from 13% narrower than the measured one to 30% wider, and more often wider."], "values": {"surface_energy_J_per_m2": 0.85, "ionisation_energy_eV": 7.57, "electron_affinity_eV": 4.4, "ionisation_energy_hse06_eV": 8.32, "electron_affinity_hse06_eV": 3.92, "gap_at_face_eV": 3.18, "tensile_surface_stress_averaged_over_directions_N_per_m": 1.8, "outer_atoms_move_out_from_slab_middle_A": {"O": -0.02}}, "structure": {"origin_choice": 2, "cell": {"a": 5.028, "c": 11.203}, "sites": [["Y", "4a", 0, 0.25, 0.125], ["V", "4b", 0, 0.25, 0.625], ["O", "16f", 0.1446, 0.0034, 0.2946]], "relaxed_in": "r²SCAN", "starting_structure": "a calculated one from the Materials Project", "slab": {"atoms": 36, "thickness_A": 16.8, "surface_cell": {"a": 5.03, "b": 5.03, "gamma": 90.0}}}, "ground_state": {"method": "r²SCAN", "program": "dft", "energy_above_hull_meV_per_atom": 24, "magnetic_order": "none"}, "notes_on_the_results": {"notes": ["The remaining notes are on the crystal's structure and ground state.", "The crystal lies 24 meV per atom above another structure of this formula, a measured one (COD 9009764) in space group I4_1/amd."]}, "run_times": {"this_property": ["The learned potential PET-OMat, first guess at the structure, which DFT may not use (12 atoms): 9 s on 4 vCPUs (AMD EPYC).", "The learned potential PET-OMat, screening and relaxations of candidate slabs, 3 runs (at most 128 atoms): from 1.7 min (1 face) to 12 min (12 faces) on 16 vCPUs (AMD EPYC), summing to 16 min.", "r²SCAN relaxation in a fixed cell, 6 runs (cell with vacuum): from 8 s (36 atoms, 12 k-points, 6 steps) to 28 s (72 atoms, 9 k-points, 6 steps) on 16 vCPUs (AMD EPYC), summing to 97 s.", "r²SCAN single point, 8 runs: from 9 s (12 atoms, 80 k-points) to 29 s (36 atoms, 16 k-points, cell with vacuum) on 4 vCPUs (AMD EPYC), summing to 2.2 min.", "r²SCAN single point, 4 runs (cell with vacuum): from 12 s (36 atoms, 16 k-points) to 33 s (72 atoms, 12 k-points) on 16 vCPUs (AMD EPYC), summing to 81 s.", "r²SCAN single point with band energies, 3 runs (cell with vacuum): from 22 s (36 atoms, 16 k-points, bands at 38 k-points) to 53 s (72 atoms, 12 k-points, bands at 20 k-points) on 16 vCPUs (AMD EPYC), summing to 2.0 min.", "r²SCAN single point with band energies, 2 runs (12 atoms, bands at 1 k-point): 5 s (32 k-points) and 5 s (4×4×4 k-mesh) on 4 vCPUs (AMD EPYC).", "HSE06 single point with band energies (12 atoms, 32 k-points, bands at 2 k-points): 11 s on 16 vCPUs (AMD EPYC).", "HSE06 single point, 3 runs (cell with vacuum): from 89 s (24 atoms, 9 k-points) to 11 min (48 atoms, 4 k-points) on 16 vCPUs (AMD EPYC), summing to 17 min.", "Together these used 10 vCPU-hours.", "These runs were for 3 cuts of its faces together."]}}